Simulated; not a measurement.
{"formula": "Ti2AuAl3", "space_group": "P6_3/mmc", "property": "a calculation that gave no result", "of": {"calculation": "magnetocrystalline anisotropy", "settings": {"functional": "r2SCAN", "self-consistent": false}}, "method": {"name": "magnetocrystalline anisotropy, for the crystal as relaxed in r²SCAN", "program": "dft"}, "notes": ["The remaining notes are on the crystal's structure and ground state.", "r²SCAN can give a metal moments that are too large, or that the real one lacks, and can choose the wrong order."], "caution": "The crystal's structure or ground state is in some doubt; see the notes after the results.", "structure": {"cell": {"a": 5.217, "c": 8.168}, "sites": [["Ti", "4f", "1/3", "2/3", 0.073], ["Au", "2a", 0, 0, 0], ["Al", "6h", 0.8276, 0.6552, 0.25]], "relaxed_in": "r²SCAN", "starting_structure": "a calculated one from the Alexandria database"}, "ground_state": {"method": "r²SCAN", "program": "dft", "energy_above_hull_meV_per_atom": 0, "magnetic_order": "ferromagnetic", "kind_of_order_is_decided_in_this_method": false}, "notes_on_the_results": {"notes": ["The anisotropy is not settled, since the spins' response to spin–orbit coupling could not be solved.", "The remaining notes are on the crystal's structure and ground state.", "The magnetic order is undecided, since the lowest states are too close to rank with confidence."]}, "run_times": {"this_calculation": ["r²SCAN single point with force-theorem magnetic anisotropy, stopped by an error (12 atoms, 245 k-points, spin-polarised): 36 s on 16 vCPUs (Intel Xeon)."]}}